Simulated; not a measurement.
{"formula": "La2YGe2", "space_group": "P4/mbm", "property": "magnetic ground state among collinear orders", "method": {"name": "r²SCAN", "program": "dft", "known_error": "On metals with no moment on V to Ni or in an f shell in our tests, it told rightly whether a magnet has a net moment or is an antiferromagnet in 4 of 7, gave moments to 7 of 18 that have no magnetic order, and made weak magnets' moments several times too large. Its competing phases and elements may have used any of our builds. Put on one zero, their energies agreed within 0.13 meV per atom in nine of ten, but about one magnetic run in fifty ended in another state."}, "notes": ["The moments are spins alone, and a site's is that within a sphere whose radius is about 0.4 of its atom's shortest bond.", "The polarisation is averaged over about 0.1 eV.", "r²SCAN can give a metal moments that are too large, or that the real one lacks, and can choose the wrong order."], "caution": "Some of these results are doubtful; see the notes after them.", "values": {"magnetic_order": "ferromagnetic", "kind_of_order_is_decided_in_this_method": false, "net_moment_μB_per_formula_unit": 0.97, "magnetisation_T": 0.08, "site_moments_μB": {"La": 0.06, "Y": 0.19}, "spin_polarisation_at_fermi_level_percent": 12, "list_of_orders": [{"order": "parallel spins", "energy_meV_per_magnetic_atom": 0}, {"order": "spins opposed in half of the Y–Y pairs at 5.76 Å", "energy_meV_per_magnetic_atom": 4.5}, {"order": "no moments", "energy_meV_per_magnetic_atom": 91}]}, "structure": {"cell": {"a": 8.15, "c": 4.227}, "sites": [["La", "4g", 0.1386, 0.6386, 0], ["Y", "2b", 0, 0, 0.5], ["Ge", "4h", 0.3327, 0.8327, 0.5]], "relaxed_in": "r²SCAN", "starting_structure": "a calculated one from the Alexandria database"}, "ground_state": {"method": "r²SCAN", "program": "dft", "energy_above_hull_meV_per_atom": 39}, "notes_on_the_results": {"notes": ["By their coarse meshes of k-points, the list's energies can be several meV off.", "The magnetic order is undecided, since the lowest states are too close to rank with confidence. One of them has opposed spins and no net moment, and the values are for another.", "This is the lowest state found from eight collinear starts. The list's distances and energies, per Y, are from rougher runs with fewer k-points, on the structure relaxed from parallel spins. With the full k-points, and relaxed only where that promised a gain, the best other state lies 3.4 meV per Y higher. Most of the moment lies outside the spheres of the atoms that count as magnetic, so these energies aren't couplings between those atoms' spins."]}}